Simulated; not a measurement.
{"material": "IrSi on AlN(000-1)", "family": "contacts to nitride semiconductors", "design": {"semiconductor": "AlN", "face": "(000-1)", "contact": "IrSi"}, "name": "IrSi on AlN(000-1)", "semiconductor": "AlN", "semiconductor_face": "(000-1)", "contact": "IrSi", "contact_structure": "MnP type", "contact_space_group": "Pnma", "spin": "none, so any magnetic order is left out", "terminating_element": null, "segregated_element": null, "method": "Periodic cells of alternating semiconductor and contact, each with two interfaces and its own orientation of the contact, which takes the strain. The learned potential PET-MAD chose each cell's endings and arrangement. Our DFT code then relaxed all but the semiconductor's middle in r²SCAN (PAW, 480 eV). A barrier joins r²SCAN's Fermi level to the bulk's HSE06 band edges through the electrostatic potential in that middle, with spin–orbit coupling in the valence edge. It is the named face's, and the interface energy is the mean of that face's and the opposite one's. The interface energy is against the bulk semiconductor and the strained contact, whose strain energy is the learned potential's, at the chemical potentials given, which are in the middle of any range that is left free, and against the pure element for any added atoms. That with no reservoir has each cell at the potentials that favour it least, of those that the two crystals allow. A relaxation has settled once its forces are under 0.12 eV/Å and the next step promises under 0.03 eV, or once they are under 0.35 eV/Å and two steps have gained under 0.03 eV.", "check_against_measurements": {"summary": "This method failed its comparison with measurements on such contacts. Against published electron barriers of 13 contacts on GaN and AlN, it was 1.16 eV off (root mean square), though studies of n-type and p-type layers differ by more than that among themselves. Within one study, the difference between two contacts was 1.00 eV off, which is worse than the 0.42 eV of predicting none. AlGaN₂, BN, most compounds and interface energies are unchecked. That comparison came before the search was made to favour stoichiometric faces, and a rerun of most of its cases was still worse than predicting none. The calculated gaps of GaN and AlN are 3.15 and 5.61 eV, against a measured 3.43 (Liu et al., MRS Proceedings) and 6.02 (Physical Review B 82, 075208, 2010). So these values are this method's, and aren't known to be a real contact's.", "properties": {}}, "notes": ["with one cell, the barrier is that of the arrangement found, and another search could give a different one", "on this polar face the barrier is rough, as the potential's slope in the semiconductor's middle is followed in a straight line to the face", "every interface is clean and at 0 K; the search lets the outer 3 to 4 Å of each crystal mix, which for a reactive metal can take up most or all of the contact, as that may be only 11 Å thick", "the search is short and can miss the lowest arrangement, and the barriers have no image lowering or band bending", "the k-mesh is shifted to leave out the zone's centre, so states at a band's very edge aren't sampled; a negative barrier means that the Fermi level lies in the band, and its size is rough", "VASP supplied the band edges' small steps from the k-mesh to the true extrema, and the spin–orbit shift", "in choosing the cells, any more or less N than a stoichiometric face has was priced at whichever end of the semiconductor's range of chemical potentials favours it least", "the search could add or remove outer atoms, so the element that meets the contact needn't be the one that usually ends this face"], "caution": "Some of these results are doubtful; see the notes after them.", "electron_barrier_eV": 2.4, "hole_barrier_eV": 3.21, "hse06_band_gap_eV": 5.61, "interface_energy_J_per_m2": 1.95, "interface_energy_with_no_reservoir_J_per_m2": 2.13, "values_are": "means over the cells", "cells_without_a_result": 0, "barrier_standard_error_eV": 0.27, "barrier_standard_error_is": "from the 0.27 eV by which such a contact's cells usually scatter", "chemical_potentials_against_the_elements_eV": {"Al": -1.63, "N": -1.63, "Ir": -0.73, "Si": -0.73}, "cells": [{"contact_face": "(010)", "contact_strains_percent": [-0.9, -2.9], "area_angstrom2": 33.4, "formula": "Al36Ir19N36Si18", "electron_barrier_eV": 2.4, "hole_barrier_eV": 3.21, "interface_energy_J_per_m2": 1.95, "rough_electron_barrier_at_the_opposite_face_eV": 2.6, "k_mesh": [6, 4, 1], "largest_force_eV_per_angstrom": 0.027, "relaxation_settled": true, "thickest_mixed_layer_angstrom": 0.0, "contact_atoms": 37, "contact_atoms_over_3.6_angstrom_from_the_semiconductors": 26, "structure_from_the_learned_potential": {"lattice_angstrom": [[4.659, 2.69, 0.0], [-3.106, 5.38, 0.0], [1.686, -1.018, 38.328]], "species": ["Si", "Ir", "Si", "Ir", "Ir", "Si", "Si", "Ir", "Ir", "Al", "Al", "Al", "Al", "N", "N", "N", "N", "Al", "Al", "Al", "Al", "N", "N", "N", "N", "Al", "Al", "Al", "Al", "N", "N", "N", "N", "Al", "Al", "Al", "Al", "N", "N", "N", "N", "Al", "Al", "Al", "Al", "N", "N", "N", "N", "Al", "Al", "Al", "Al", "N", "N", "N", "N", "Al", "Al", "Al", "Al", "N", "N", "N", "N", "Al", "Al", "Al", "Al", "N", "N", "N", "N", "Al", "Al", "Al", "Al", "N", "N", "N", "N", "Si", "Si", "Ir", "Ir", "Ir", "Ir", "Si", "Si", "Si", "Ir", "Si", "Ir", "Ir", "Si", "Si", "Ir", "Si", "Ir", "Si", "Ir", "Ir", "Si", "Si", "Ir", "Si", "Ir", "Si", "Ir"], "cartesian_positions_angstrom": [[2.18, 5.414, -14.496], [-2.779, 5.198, -14.412], [0.968, 2.162, -14.416], [-0.132, 6.039, -14.397], [-0.919, 2.082, -12.864], [-1.056, 4.489, -12.839], [3.057, 2.483, -12.818], [1.191, 3.806, -12.658], [1.554, 6.451, -12.002], [1.525, 2.759, -10.324], [-1.482, 2.608, -10.314], [-0.02, 5.331, -10.234], [-0.01, 0.03, -10.189], [1.556, 0.936, -9.722], [1.576, 6.233, -9.711], [3.103, 3.565, -9.618], [-0.026, 3.574, -9.613], [1.558, 0.917, -7.768], [1.566, 6.267, -7.744], [3.095, 3.583, -7.726], [-0.007, 3.579, -7.725], [-3.093, 5.374, -7.202], [0.001, 5.39, -7.198], [3.099, 5.375, -7.162], [1.548, 2.686, -7.161], [3.104, 5.379, -5.254], [-0.001, 5.384, -5.269], [0.006, -0.002, -5.271], [1.553, 2.687, -5.257], [1.55, 6.277, -4.689], [1.552, 0.894, -4.688], [3.11, 3.583, -4.691], [-0.001, 3.59, -4.69], [1.553, 6.276, -2.781], [1.553, 0.897, -2.781], [3.106, 3.586, -2.781], [0.0, 3.586, -2.781], [3.106, 5.38, -2.193], [0.0, 5.38, -2.193], [0.0, 0.0, -2.193], [1.553, 2.69, -2.193], [3.106, 5.38, -0.294], [0.0, 5.38, -0.294], [0.0, 0.0, -0.294], [1.553, 2.69, -0.294], [1.553, 6.276, 0.294], [1.553, 0.897, 0.294], [3.106, 3.586, 0.294], [0.0, 3.586, 0.294], [1.553, 6.276, 2.193], [1.553, 0.897, 2.193], [3.106, 3.586, 2.193], [0.0, 3.586, 2.193], [3.106, 5.38, 2.781], [0.0, 5.38, 2.781], [0.0, 0.0, 2.781], [1.553, 2.69, 2.781], [3.107, 5.381, 4.671], [0.002, 5.379, 4.671], [0.001, -0.002, 4.679], [1.552, 2.691, 4.679], [1.554, 6.269, 5.283], [1.558, 0.893, 5.274], [3.106, 3.592, 5.274], [-0.006, 3.59, 5.283], [3.104, 3.593, 7.164], [-1.548, 6.272, 7.164], [1.556, 6.268, 7.174], [-0.006, 3.594, 7.174], [1.545, 2.691, 7.74], [1.55, 8.062, 7.74], [-1.548, 2.695, 7.818], [0.007, 5.381, 7.819], [1.571, 2.667, 9.613], [-0.01, 0.024, 9.613], [-1.535, 2.664, 9.72], [-0.012, 5.404, 9.722], [3.09, 3.549, 10.195], [1.513, 0.899, 10.197], [0.038, 3.599, 10.314], [1.586, 6.299, 10.314], [0.49, 3.382, 12.028], [1.626, 6.798, 12.027], [2.901, 2.997, 12.294], [0.945, 1.01, 12.298], [1.491, 5.095, 13.648], [-1.048, 4.117, 13.654], [-0.357, 6.485, 13.729], [-0.776, 1.817, 13.732], [0.51, 3.478, 15.372], [0.825, 1.005, 15.299], [1.717, 6.761, 15.375], [2.841, 2.892, 15.299], [1.558, 5.075, 17.048], [-0.762, 1.746, 17.029], [-0.413, 6.53, 17.031], [-1.029, 4.178, 17.048], [0.494, 3.481, 18.758], [0.766, 1.028, 18.706], [1.719, 6.746, 18.756], [2.834, 2.823, 18.72], [1.576, 5.079, 20.455], [-0.743, 1.72, 20.451], [-0.429, 6.544, 20.449], [-1.011, 4.181, 20.47], [0.5, 3.494, 22.183], [0.778, 1.02, 22.166], [1.708, 6.74, 22.163], [2.835, 2.818, 22.194]]}, "structure_relaxed_in_r2scan": {"lattice_angstrom": [[4.659, 2.69, 0.0], [-3.106, 5.38, 0.0], [1.685, -0.985, 38.147]], "species": ["Si", "Ir", "Si", "Ir", "Ir", "Si", "Si", "Ir", "Ir", "Al", "Al", "Al", "Al", "N", "N", "N", "N", "Al", "Al", "Al", "Al", "N", "N", "N", "N", "Al", "Al", "Al", "Al", "N", "N", "N", "N", "Al", "Al", "Al", "Al", "N", "N", "N", "N", "Al", "Al", "Al", "Al", "N", "N", "N", "N", "Al", "Al", "Al", "Al", "N", "N", "N", "N", "Al", "Al", "Al", "Al", "N", "N", "N", "N", "Al", "Al", "Al", "Al", "N", "N", "N", "N", "Al", "Al", "Al", "Al", "N", "N", "N", "N", "Si", "Si", "Ir", "Ir", "Ir", "Ir", "Si", "Si", "Si", "Ir", "Si", "Ir", "Ir", "Si", "Si", "Ir", "Si", "Ir", "Si", "Ir", "Ir", "Si", "Si", "Ir", "Si", "Ir", "Si", "Ir"], "cartesian_positions_angstrom": [[2.187, 5.405, -14.473], [-2.786, 5.2, -14.427], [0.993, 2.162, -14.387], [-0.135, 6.025, -14.378], [-0.896, 2.093, -12.849], [-1.058, 4.486, -12.826], [3.033, 2.51, -12.833], [1.188, 3.845, -12.641], [1.538, 6.496, -12.016], [1.526, 2.762, -10.35], [-1.476, 2.602, -10.344], [-0.02, 5.315, -10.262], [-0.009, 0.045, -10.212], [1.563, 0.934, -9.719], [1.577, 6.227, -9.72], [3.098, 3.562, -9.615], [-0.034, 3.567, -9.601], [1.561, 0.917, -7.793], [1.565, 6.266, -7.779], [3.095, 3.583, -7.744], [-0.01, 3.578, -7.738], [-3.092, 5.374, -7.195], [0.004, 5.392, -7.188], [3.095, 5.376, -7.153], [1.548, 2.686, -7.153], [3.101, 5.379, -5.262], [-0.0, 5.385, -5.279], [0.006, -0.003, -5.282], [1.552, 2.687, -5.264], [1.549, 6.278, -4.679], [1.552, 0.893, -4.679], [3.11, 3.582, -4.682], [-0.002, 3.59, -4.682], [1.553, 6.276, -2.781], [1.553, 0.897, -2.781], [3.106, 3.586, -2.781], [0.0, 3.586, -2.781], [3.106, 5.38, -2.193], [0.0, 5.38, -2.193], [0.0, 0.0, -2.193], [1.553, 2.69, -2.193], [3.106, 5.38, -0.294], [0.0, 5.38, -0.294], [0.0, 0.0, -0.294], [1.553, 2.69, -0.294], [1.553, 6.276, 0.294], [1.553, 0.897, 0.294], [3.106, 3.586, 0.294], [0.0, 3.586, 0.294], [1.553, 6.276, 2.193], [1.553, 0.897, 2.193], [3.106, 3.586, 2.193], [0.0, 3.586, 2.193], [3.106, 5.38, 2.781], [0.0, 5.38, 2.781], [0.0, 0.0, 2.781], [1.553, 2.69, 2.781], [3.106, 5.379, 4.676], [0.0, 5.378, 4.676], [0.002, -0.002, 4.687], [1.553, 2.69, 4.687], [1.553, 6.267, 5.274], [1.559, 0.893, 5.271], [3.107, 3.592, 5.271], [-0.007, 3.589, 5.274], [3.106, 3.592, 7.173], [-1.546, 6.27, 7.173], [1.558, 6.264, 7.173], [-0.006, 3.593, 7.173], [1.543, 2.693, 7.723], [1.553, 8.056, 7.724], [-1.545, 2.697, 7.804], [0.012, 5.379, 7.804], [1.566, 2.67, 9.611], [-0.007, 0.015, 9.612], [-1.534, 2.666, 9.723], [-0.008, 5.403, 9.724], [3.092, 3.548, 10.153], [1.516, 0.899, 10.153], [0.04, 3.6, 10.303], [1.589, 6.298, 10.304], [0.473, 3.389, 12.042], [1.622, 6.776, 12.044], [2.908, 3.007, 12.247], [0.952, 1.011, 12.247], [1.482, 5.043, 13.643], [-1.1, 4.138, 13.638], [-0.359, 6.485, 13.725], [-0.774, 1.824, 13.726], [0.504, 3.446, 15.367], [0.83, 1.002, 15.252], [1.686, 6.778, 15.366], [2.838, 2.902, 15.256], [1.559, 5.049, 16.973], [-0.755, 1.761, 16.99], [-0.402, 6.53, 16.99], [-1.057, 4.2, 16.973], [0.477, 3.478, 18.703], [0.759, 1.01, 18.644], [1.698, 6.742, 18.697], [2.811, 2.835, 18.645], [1.579, 5.065, 20.392], [-0.739, 1.747, 20.353], [-0.408, 6.538, 20.345], [-1.031, 4.203, 20.41], [0.502, 3.449, 22.053], [0.8, 1.016, 22.055], [1.667, 6.777, 22.039], [2.832, 2.857, 22.048]]}}], "notes_on_the_results": {"notes": ["the search could add or remove atoms at the chemical potentials given, as if from a reservoir, and the interface energy includes what that gained; had the two crystals been their only source, with pure elements left over, the same cells would give 2.13 J/m², or less if those elements reacted in turn", "the learned potential has this contact's own cell up to 5% from r²SCAN's, so its choice of cells, and the strain energy that the interface energy rests on, are less sure"]}, "run_times": ["structure search with the learned potential PET-MAD, 2 runs (102 to 109 atoms): 501 to 658 s each on 16 vCPUs (AMD EPYC).", "r²SCAN relaxation in our DFT code (109 atoms): 121 s on 16 vCPUs (AMD EPYC).", "r²SCAN single point in our DFT code (109 atoms): 267 s on 16 vCPUs (AMD EPYC)."]}